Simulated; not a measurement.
{"formula": "Hf3N4", "space_group": "I-43d", "property": "relaxed structure and ground state", "method": {"name": "BLYP", "program": "dft", "in_general": "The crystal is relaxed with density functional theory in a plane-wave PAW code, using BLYP, a GGA functional, with spin. DFT starts from a learned potential's guess (PET-MAD or PET-OMat) where that lies near the starting structure, and from the starting structure too where the guess goes far. A few collinear magnetic orders are tried wherever a moment survives, and the relaxation keeps the starting symmetry unless such an order lowers it. All this is at 0 K, for perfectly ordered crystals, without zero-point energy, spin–orbit coupling, a Hubbard U or long-range dispersion forces."}, "values": {"volume_Å3_per_atom": 11.49, "density_g_per_cm3": 12.21, "formation_energy_eV_per_atom": -1.444, "band_gap_eV": 1.21, "least_direct_gap_eV": 1.21, "magnetic_order": "none"}, "structure": {"cell": {"a": 6.853}, "sites": [["Hf", "12a", 0.375, 0, 0.25], ["N", "16c", 0.0584, 0.0584, 0.0584]], "relaxed_in": "BLYP", "starting_structure": "a measured one from the Crystallography Open Database", "before_relaxation": {"space_group": "I-43d", "cell": {"a": 6.701}, "sites": [["Hf", "12a", 0.375, 0, 0.25], ["N", "16c", 0.063, 0.063, 0.063]]}}, "measured": ["Measured at an unlisted temperature: a = 6.701 Å (Zerr et al., Nature Materials, 2003; COD 1533300). That crystal was made under high pressure. The relaxed volume is 7.0% larger. In the measured cell, the relaxed fractional coordinates put every atom within 0.06 Å of its measured place."], "notes_on_the_results": {"notes": ["Relaxed Hf₃N₄: space group I-43d, 14 atoms in the primitive cell, 11.49 Å³ per atom, 12.21 g/cm³", "Neighbours: Hf has 8 N (4 at 2.20 and 4 at 2.57 Å) and 8 Hf at 3.21 Å. N has 6 Hf (3 at 2.20 and 3 at 2.57 Å).", "Formation energy: −1.444 eV per atom, from hcp Hf (space group P6_3/mmc) and N₂ molecules.", "Magnetism: no moments survive from a start with parallel spins.", "Band gap (BLYP): 1.21 eV, direct, at Γ."]}, "run_times": {"this_calculation": ["BLYP single point, 2 runs (14 atoms): 6 s (4×4×4 k-mesh, spin-polarised) and 10 s (7×7×7 k-mesh) on 4 vCPUs (Intel Xeon).", "BLYP relaxation (14 atoms, 4×4×4 k-mesh, 7 steps): 8 s on 4 vCPUs (Intel Xeon).", "BLYP single point with band energies, 2 runs (14 atoms, 4×4×4 k-mesh): 5 s (bands at 2 k-points) and 11 s (bands at 32 k-points) on 4 vCPUs.", "Together these used 2.7 vCPU-minutes."]}}